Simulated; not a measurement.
{"formula": "C6H7IO3", "space_group": "P2_1", "property": "Bader charges", "method": {"name": "r²SCAN+rVV10, with Bader's analysis of the density", "program": "our DFT code", "known_error": "In our tests on over 100 crystals, our DFT code's and VASP's mean charges of an element differed by 0.01 e in the median, and by about 0.3 e at most, in perchlorates, where our DFT code's match a calculation with all the electrons."}, "notes": ["Sites are numbered by element in the order of the structure's list, and are given only where an element's atoms differ by 0.05 e or more.", "A Bader charge is not an oxidation state: in a salt it's usually smaller, and in an alloy it also counts how the atoms share the space.", "Our own script averages the atoms' charges, and gives any maximum of the density on a bond between two like atoms of a non-metal or metalloid to those atoms.", "The values leave out spin–orbit coupling.", "The remaining notes are on the crystal's structure and ground state.", "In a crystal of molecules, the gap in r²SCAN+rVV10 was typically 35 to 45% narrower than by G₀W₀ in our tests."], "structure": {"cell": {"a": 6.2, "b": 7.218, "c": 8.13, "beta": 100.29}, "sites": [["C", "2a", 0.0046, 0, 0.2349], ["C", "2a", 0.1018, 0.9335, 0.4116], ["C", "2a", 0.1705, 0.9791, 0.1189], ["C", "2a", 0.3184, 0.0297, 0.4706], ["C", "2a", 0.3894, 0.0641, 0.1869], ["C", "2a", 0.4529, 0.0824, 0.3665], ["H", "2a", 0.0266, 0.3654, 0.3957], ["H", "2a", 0.1066, 0.0366, -0.0044], ["H", "2a", 0.1375, 0.7845, 0.4019], ["H", "2a", 0.1392, 0.4142, 0.8102], ["H", "2a", 0.2194, 0.6904, 0.8109], ["H", "2a", 0.2004, 0.8312, 0.1003], ["H", "2a", 0.3858, 0.6381, 0.5874], ["O", "2a", 0.0528, 0.4596, 0.4836], ["O", "2a", 0.0629, 0.6883, 0.7611], ["O", "2a", 0.4853, 0.6153, 0.907], ["I", "2a", 0.4129, 0.0702, 0.7276]], "relaxed_in": "r²SCAN+rVV10", "starting_structure": "a measured one from the Crystallography Open Database"}, "values": {"mean_charges_e": {"C": 0.29, "H": 0.23, "O": -1.2, "I": 0.23}, "charges_of_unlike_sites_e": {"C1": 0.54, "C2": 0.58, "C3": -0.03, "C4": -0.31, "C5": 0.95, "C6": 0.02, "H1": 0.63, "H2": 0.06, "H3": 0.07, "H4": 0.05, "H5": 0.63, "H6": 0.06, "H7": 0.1}, "mean_basin_volumes_Å3": {"C": 8.2, "H": 4.9, "O": 16.2, "I": 41.1}}, "ground_state": {"method": "r²SCAN+rVV10", "program": "our DFT code", "energy_above_hull_meV_per_atom": 261, "magnetic_order": "none"}, "notes_on_the_results": {"notes": ["The basins leave out 3% of the cell, where the density is under 0.001 electrons per bohr³.", "The remaining notes are on the crystal's structure and ground state.", "Its volume ends 8% smaller than in the measured structure from which it began. The calculation leaves out thermal and zero-point expansion."]}, "run_times": {"this_property": ["Our DFT code, r²SCAN+rVV10 single point with Bader charges (34 atoms, 120 k-points): 27 s on 16 vCPUs (AMD EPYC)."]}}